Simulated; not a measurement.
{"formula": "Ca2MnAlS5", "space_group": "Cmc2_1", "property": "effective masses", "method": {"name": "r²SCAN without spin–orbit coupling or phonons, as the bare bands' conductivity masses, averaged over each edge's carriers at 300 K", "program": "The DFT code and BoltzTraP2 26.3.1", "known_error": "Our tests don't cover masses that fail their checks, or that are from a gap under 0.1 eV."}, "notes": ["Carrier masses, by BoltzTraP2 on the DFT code's bands in r²SCAN without spin–orbit coupling, whose gap is 0.09 eV. They are averaged over the carriers in all of a band edge's valleys at 300 K, with one relaxation time. The figures in these notes are only a guide, and aren't given as values.", "Values are capped at 50 mₑ. A heavier mass is only rough, and the interpolation's noise can make it far too light.", "The remaining notes are on the crystal's structure and ground state.", "r²SCAN can choose the wrong magnetic order, or give one to a crystal that really has none."], "caution": "Some of these results are doubtful; see the notes after them.", "values": {"electron_mass_mₑ": null, "hole_mass_mₑ": null}, "structure": {"cell": {"a": 3.684, "b": 17.119, "c": 11.858}, "sites": [["Ca", "4a", 0, 0.1007, 0], ["Ca", "4a", 0, 0.1214, 0.3436], ["Mn", "4a", 0, 0.2263, 0.6122], ["Al", "4a", 0, 0.4294, 0.2044], ["S", "4a", 0, 0.055, 0.5959], ["S", "4a", 0, 0.2718, 0.9777], ["S", "4a", 0, 0.2989, 0.2413], ["S", "4a", 0, 0.3655, 0.6635], ["S", "4a", 0, 0.4883, 0.3698]], "relaxed_in": "r²SCAN", "starting_structure": "a calculated one from the Alexandria database"}, "ground_state": {"method": "r²SCAN", "program": "dft", "energy_above_hull_meV_per_atom": 69, "magnetic_order": "antiferromagnetic"}, "notes_on_the_results": {"notes": ["Electrons: 0.47 mₑ along a, 1.40 along c and 140 along b, with a harmonic mean of 1.06. Their density-of-states mass, with all bands and valleys, is 2.19 mₑ. At the edge's own wavevector, the next band of its spin lies 0.56 eV higher. Among the states within 0.1 eV of the edge, that vertical distance falls to about 0.27 eV.", "Holes: 0.71 mₑ along b, 1.62 along a and 49.2 along c, with a harmonic mean of 1.47. Their density-of-states mass, with all bands and valleys, is 3.54 mₑ. Two bands of one spin meet at the edge, to within 5 meV.", "The magnetic cell is twice as large as the crystal's primitive cell. That folds the bands, so the next band can be the same one, brought from another wavevector.", "With a gap under 0.1 eV the masses are unsure, since a slight error in the levels could close it, or change a light mass greatly.", "The remaining notes are on the crystal's structure and ground state.", "Against the structure on which the magnetic orders were first compared, the lowest one's relaxation strains the crystal by up to 2.8% and shifts atoms by up to 0.14 Å.", "Calculated moments can open a gap as narrow as this crystal's in one that is really a metal, as r²SCAN's do in TaSe₂, though a real gap may also be wider."]}, "run_times": {"this_property": ["r²SCAN single point with band energies, 7 runs (36 atoms, 120 k-points, spin-polarised): from 78 s (bands at 1 k-point) to 5.7 min (bands at 320 k-points) on 16 vCPUs (AMD EPYC), summing to 26 min.", "BoltzTraP2, band interpolation and Boltzmann transport (36 atoms, 10 bands, 573 irreducible k-points): 14 s on 4 vCPUs (AMD EPYC).", "Together these used 7.1 vCPU-hours."]}}